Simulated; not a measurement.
{"step": "Ni(CH2CHCH2)(Cp)* → Ni(CH2CHCH)(Cp)* + H*", "covered_by": "CH3*, 6 in the cell, or 5.2 a nm²", "abbreviations": {"Cp": "cyclopentadienyl, C5H5"}, "face": "NiSi₂(111)", "about": "Part of a network of reactions for the thermal atomic layer deposition of NiSi2 on itself. The slab was cut from the crystal at rev-vdW-DF2's lattice (a = 5.437 Å), and is 10.9 Å thick, with its lowest 50% of atoms held and Si outermost. In rev-vdW-DF2 it had the lowest surface energy of 18 endings of 9 low-index faces that aren't polar, each in its smallest cell, at chemical potentials midway between those of the film's equilibria with its two neighbouring solids. In rev-vdW-DF2's tests of this slab with Cl, CO and an adatom, a finer k-mesh than the energies' moved an energy of adsorption by up to 0.02 eV (2.5%), a wider cell (where the site was the same) by 0.009 eV (1.1%), and more held layers by 0.01 eV (1.2%), where the percentages are of those energies' mean size.", "method": "Plane-wave PAW DFT in our DFT code. rev-vdW-DF2 made the structures and vibrations, from starts that learned potentials proposed, and r²SCAN+rVV10, optB88-vdW and RPBE are single points on those structures. optB88-vdW is close kin to rev-vdW-DF2, so their agreement shows little. RPBE has no dispersion, so it binds large fragments too weakly, to the slab and to each other. A star marks what is adsorbed. Energies are electronic, with no zero-point energy unless they say so. PET-MAD ran with D3 dispersion. The slab is Ni36Si72, with its lowest 54 atoms held, in a cell of 1.15 nm² by 30 Å, with a dipole correction. Its k-mesh is 2×2 shifted for structures and 3×3 shifted for energies, which are extrapolated from a Gaussian smearing of 0.2 eV. Each energy had a search for lower electronic states. rev-vdW-DF2's also tested for a magnet, and the other methods have spin only where it found one. In a bond or a structure the slab's atoms are marked (s) and the layer's (l), and z is from the slab's highest atom under the layer alone. Atoms count as bonded within 1.22 times the sum of their covalent radii plus 0.1 Å, and hollows of different stacking aren't told apart. Wavenumbers are with the slab held still, so by the reduced mass the stretch of a bond to one of its atoms is too low, by up to about half where that atom is much the lighter. The layer is held still too, so the stretch of a heavy atom's bond to one of its light atoms can be several times too low. The layer's copies are spectators, and whatever the equation names is added to them. Every structure has that same count, which stay whole on the slab but are arranged anew, and its energy is taken against the layer alone, as its own search arranged it, which needn't be the lowest way. What is added can squeeze the spectators into the rest of a small cell, which can cost more than on a wide face at this coverage. Only a metal atom that is added, bare or in a complex, may bond to spectators, and not if one of its ligands is their like. Any other bond to one counts as another species, and so as another step. Whether such a layer would form, or last at a process's temperature, isn't tested here. Each reactant and product is at its lowest found, in a cell of its own with the whole layer. But Ni(CH2CHCH2)(Cp)* was sought by landing the free molecule, so a lower form may lie behind a barrier. A path may pass through such a form, and the values still count from the given one.", "the_layer_alone_in_rev-vdW-DF2": {"copies_by_their_bonds": {"C to 1 Si": 6}}, "search": "The learned potential PET-MAD began 18 scans and 40 guesses with the bonds half made, tried tops in 112 further arrangements of the spectators, and refined the lowest. DFT tried 2 of its lowest paths, and a lower one may exist. Moves between sites, of the spectators too, are taken to be faster than the step.", "known_errors": ["Against 15 barriers of small molecules on Ru, Rh, Ir and NiAl, derived from measurements (three are those of functionals that match molecular beams, one of them RPBE), the mean absolute error was 0.41 eV (46% of the mean size) in rev-vdW-DF2, 0.50 (55%) in r²SCAN+rVV10, 0.35 (39%) in optB88-vdW and 0.16 (18%) in RPBE. On average rev-vdW-DF2 put the 7 from the gas 0.56 eV (77%) too low, the 5 splittings on the surface 0.29 eV (31%) too low and the 3 recombinations 0.28 eV (22%) too high. In rev-vdW-DF2, 29 differences between them of over 0.2 eV (0.87 on average) were 58% off, and 86% had the right sign. So rev-vdW-DF2 missed our pass mark (0.2 eV and 25%, with differences under 50% off and 85% right in sign). RPBE met it. Trends between faces are barely tested. No measured case had a halogen, a precursor or a large ligand, or was on Mo or a silicide.", "In all 26 whole reactions that were checked against tabulated enthalpies (of metal halides, carbonyls and RuO₄), all four methods put the way from the gaseous precursor to the film too far uphill, by a mean 1.6 to 1.9 eV a molecule (47% to 57% of the mean size). Their spread doesn't show this error, and how it's shared among the steps is unknown.", "That check is of clean faces. Among spectators only two values were checked, water's binding among O on Ru and CO's barrier to burning among O on Rh (with 0.44 of a layer, against the measured 0.5), and the mean absolute error was 0.18 eV (20% of the mean size) in rev-vdW-DF2, 0.33 (37%) in r²SCAN+rVV10, 0.18 (21%) in optB88-vdW and 0.27 (30%) in RPBE. These are too few for a pass.", "A lower arrangement may exist. A fragment that is no step's reactant has seldom had such a start.", "Of 161 random states and tops on covered faces, a search twice as long from another seed found one lower by over 0.1 eV for 29 (18%), by 1.12 eV at most, and only a higher one for 25. It found one for 1 of the 2 that had none.", "In 14 random cases with no spin in the narrower cells, VASP's r²SCAN+rVV10 gave the saddles' heights over their two ends within 0.008 eV of this program's on average (1.0% of their mean size), and 0.04 eV at worst."], "outcome": "The top is a saddle that was converged on DFT's forces, with a negative curvature along its mode. DFT relaxations from its two sides gave the structures before and after it. Those could stop at 0.05 eV/Å, so either may be a shelf and no true minimum.", "top_above_the_reactants_eV": {"covered": {"rev-vdW-DF2": 1.27, "r²SCAN+rVV10": 1.31, "optB88-vdW": 1.25, "RPBE": 1.09, "range": "0.22 eV, 18% of their mean size (0.06 eV without RPBE)"}, "clean": {"rev-vdW-DF2": 1.29, "r²SCAN+rVV10": 1.35, "optB88-vdW": 1.36, "RPBE": 1.41}}, "top_above_the_free_molecule_eV": {"covered": {"rev-vdW-DF2": 0.55, "r²SCAN+rVV10": 0.4, "optB88-vdW": 0.35, "RPBE": 2.47, "range": "2.12 eV, 225% of their mean size (0.20 eV without RPBE)", "signs": "agree"}, "clean": {"rev-vdW-DF2": -0.43, "r²SCAN+rVV10": -0.59, "optB88-vdW": -0.48, "RPBE": 0.96}}, "rise_of_the_top_from_the_clean_face_eV": {"rev-vdW-DF2": 0.97, "r²SCAN+rVV10": 0.99, "optB88-vdW": 0.82, "RPBE": 1.51, "range": "0.69 eV, 64% of their mean size (0.17 eV without RPBE)", "signs": "agree"}, "entrance": "PET-MAD pressed the molecule through the layer onto the slab and lifted it off in several ways, and DFT relaxed only the highest point of the lowest one or two, with the height of its centre held and springs that keep its bonds from stretching far, which can raise it. A point whose layer then moved by over 0.8 Å is passed over, so the easiest way in may be lower. It lay 3.8 Å from the slab, and at -0.25 eV against the free molecule in rev-vdW-DF2. So no clear barrier over the gas was seen, but the potential may hide one further in. The layer moved by up to 0.6 Å in that relaxation, so a point further in may lie higher.", "rates": {"about": "By transition-state theory, at kT/h over the highest in free energy of the top and the two sides, with no tunnelling, diffusion or count of equivalent paths. Where two fragments meet, a constant is per site, and is to be multiplied by both coverages. The adsorbate's atoms vibrate harmonically on a rigid slab, with imaginary modes and those under 50 cm⁻¹ raised to that, which understates the entropy of what is loosely bound. They leave out the layer's own vibrations and the entropy of its arrangements. The products apart have no energy here, so no rise to them is counted.", "°C": [200, 300, 400], "forward": {"rev-vdW-DF2_zero_point_change_to_the_top_eV": -0.21, "rev-vdW-DF2_prefactor_over_the_top_at_300_°C_per_s": "1.6e+13", "log10_rate_constant_per_s": {"rev-vdW-DF2": [1.9, 3.9, 5.4], "r²SCAN+rVV10": [1.4, 3.5, 5.0], "optB88-vdW": [2.1, 4.1, 5.5], "RPBE": [3.7, 5.5, 6.7], "range": [2.3, 2.0, 1.7], "range_without_RPBE": [0.7, 0.6, 0.5]}}, "from_the_gas": {"about": "Of an ideal gas that is trapped at every collision, and then either leaves or takes this step, on 15 sites a nm². It assumes a free way to where the path begins, which may be a ready hole in the layer, so the real chance may be orders of magnitude lower.", "collisions_per_site_and_s_at_10_Pa": [6300.0, 5700.0, 5300.0], "log10_chance_per_collision_if_the_way_in_is_free": {"rev-vdW-DF2": [-10.4, -9.4, -8.7], "r²SCAN+rVV10": [-8.8, -8.1, -7.6], "optB88-vdW": [-8.2, -7.7, -7.3], "RPBE": [-30.8, -26.3, -23.1], "range": [22.6, 18.6, 15.8], "range_without_RPBE": [2.2, 1.7, 1.4]}}}, "in_rev-vdW-DF2": {"apart": {"Ni(CH2CHCH2)(Cp)*": "Ni to 1 Si; C to 1 Si", "H*": "H to 1 Si"}, "along_the_path": {"before": {"eV_against_the_top_on_the_structures_mesh": -0.62, "parting_C2–H4_Å": 1.15, "bonded": "Ni to 1 Si; C to 1 Si"}, "top": {"eV_against_the_top_on_the_structures_mesh": 0.0, "parting_C2–H4_Å": 1.52, "bonded": "Ni to 1 Si; H to 1 Si; C to 1 Si"}, "after": {"eV_against_the_top_on_the_structures_mesh": -0.86, "parting_C2–H4_Å": 2.8, "bonded": "Ni to 1 Si; C to 1 Ni and 1 Si; H to 1 Si; C to 1 Ni; C to 1 Si"}}, "at_the_top": {"bonds_to_the_slab_Å": {"Ni1–Si(s)": [2.31], "H4–Si(s)": [1.65], "C7–Si(s)": [1.99]}, "own_bonds_Å": {"Ni1–C2": 1.92, "C2–C5": 1.39, "C5–C7": 1.45, "Ni1–C10": 2.15, "Ni1–C12": 2.17, "C10–C12": 1.41, "Ni1–C14": 2.11, "C12–C14": 1.43, "Ni1–C16": 2.17, "C14–C16": 1.43, "Ni1–C18": 2.16, "C10–C18": 1.44, "C16–C18": 1.41}, "bader_charge_e": -0.92, "bader_charges_e": {"Ni1": 0.35, "C2": -0.23, "C5": -0.03, "C7": -0.53, "C10": -0.09, "C12": -0.09, "C14": -0.13, "C16": -0.09, "C18": -0.1}, "work_function_eV": {"the_layer_alone": 4.17, "with_it": 4.04}, "wavenumbers_cm-1": "691i 71 76 91 103 116 143 161 208 235 264 279 316 389 439 510 526 554 563 639 688 745 755 769 798 813 819 822 855 872 983 986 1015 1017 1041 1049 1051 1122 1174 1196 1247 1274 1334 1344 1375 1402 1435 1462 2938 2944 3013 3039 3132 3146 3174 3192 3215", "to_the_nearest_spectators_Å": ["H9–H(l) 1.91", "H15–H(l) 1.94", "H6–H(l) 2.04"], "structure_Å": "Ni1 0.00 0.00 2.52; C2 1.55 1.14 2.57; H3 1.46 2.02 3.22; H4 1.53 2.05 1.35; C5 2.82 0.59 2.53; H6 3.68 1.16 2.91; C7 3.12 -0.68 1.89; H8 4.01 -1.19 2.28; H9 2.24 -1.35 1.90; C10 0.35 -0.47 4.58; H11 1.32 -0.35 5.06; C12 -0.12 -1.63 3.95; H13 0.40 -2.58 3.87; C14 -1.40 -1.32 3.39; H15 -2.02 -2.00 2.82; C16 -1.76 0.01 3.79; H17 -2.68 0.53 3.56; C18 -0.66 0.55 4.49; H19 -0.59 1.56 4.89; Si(s) -0.33 -0.44 0.27; Si(s) 1.51 2.81 -0.11; Si(s) 3.43 -0.53 -0.07; H(l) 2.08 -3.19 2.37; H(l) -3.24 -3.42 2.34; H(l) 4.29 2.97 2.21"}}, "notes": ["The two faces' tops are bound in unlike ways, so their difference includes a change of path.", "In RPBE the reactant lies above the free molecule at this structure, so barriers and rates from that state mean little there."], "run_times": ["a search for a fragment's layers with the learned potential PET-MAD (180 atoms): 7,710 s on 16 vCPUs (AMD EPYC).", "anneals by molecular dynamics, and relaxations with a learned potential, and not DFT (132 atoms): 97 s on one shared H100.", "relaxations with a learned potential, and not DFT (132 atoms): 1 s on one shared H100.", "rev-vdW-DF2 relaxation of a slab in our DFT code, 4 runs (132 atoms): 87 to 142 s each on 16 vCPUs (AMD EPYC).", "rev-vdW-DF2 single point on a slab in our DFT code, with a search for lower electronic states, 3 runs (132 atoms): 112 to 575 s each on 16 vCPUs (AMD EPYC, Intel Xeon).", "a search for a fragment's poses with the learned potential PET-MAD (127 atoms): 819 s on 16 vCPUs (AMD EPYC).", "a search for a step's saddles with the learned potential PET-MAD, 2 runs (127 to 151 atoms): 2,394 to 2,870 s each on 16 vCPUs (AMD EPYC).", "a search for a fragment's poses among spectators with the learned potential PET-MAD (151 atoms): 2,087 s on 16 vCPUs (Intel Xeon).", "rev-vdW-DF2 search for a saddle and its ends in our DFT code, with the learned potential PET-MAD choosing the steps (151 atoms): 2,126 s on 16 vCPUs (AMD EPYC).", "r²SCAN+rVV10 single point on a slab in our DFT code, with a search for lower electronic states, 2 runs (132 to 151 atoms): 295 to 673 s each on 16 vCPUs (Intel Xeon).", "optB88-vdW single point on a slab in our DFT code, with a search for lower electronic states, 2 runs (132 to 151 atoms): 79 to 144 s each on 16 vCPUs (AMD EPYC, Intel Xeon).", "RPBE single point on a slab in our DFT code, with a search for lower electronic states, 2 runs (132 to 151 atoms): 96 to 180 s each on 16 vCPUs (Intel Xeon).", "rev-vdW-DF2 single point on a slab in our DFT code, with a search for lower electronic states (151 atoms): 380 s on 32 vCPUs (AMD EPYC).", "rev-vdW-DF2 force constants of an adsorbate by finite differences in our DFT code, 4 runs (151 atoms): 783 to 3,826 s each on 16 vCPUs (AMD EPYC, Intel Xeon)."]}